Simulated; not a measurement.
{"formula": "Sr2MnGe2O7", "space_group": "P-42_1m", "property": "band gap", "method": {"name": "HSE06, without phonons or spin–orbit coupling", "program": "dft", "known_error": "In our tests on eight chalcogenides of divalent manganese, HSE06 missed the measured gap by 0.3 eV on average, and was about 1 eV too narrow in the one oxide."}, "notes": ["Excitations within a partly filled d shell can absorb light far below this gap.", "The remaining notes are on the crystal's structure and ground state.", "r²SCAN+U can choose the wrong magnetic order, or give one to a crystal that really has none."], "values": {"band_gap_eV": 3.45, "gap_type": "indirect, but nearly direct", "valence_top_at": "M", "conduction_bottom_at": "Γ", "least_direct_gap_eV": 3.47, "least_direct_gap_at": "Γ", "sizes_of_the_largest_moments_within_atomic_spheres_μB": {"Mn": 4.05}}, "measured": ["Measured: band gap 3.5 eV (powder, diffuse reflectance).", "Measured: ordered moment 3.99 μB (for Mn, 2.5 K, neutron powder diffraction)."], "structure": {"cell": {"a": 8.294, "c": 5.32}, "sites": [["Sr", "4e", 0.1661, 0.6661, 0.4939], ["Mn", "2a", 0, 0, 0], ["Ge", "4e", 0.359, 0.859, 0.0565], ["O", "2c", 0, 0.5, 0.8127], ["O", "4e", 0.3614, 0.8614, 0.7327], ["O", "8f", 0.0806, 0.1843, 0.7835]], "relaxed_in": "r²SCAN+U (U = 1.7 eV on Mn)", "starting_structure": "a calculated one from the Materials Project"}, "ground_state": {"method": "r²SCAN+U", "program": "dft", "energy_above_hull_meV_per_atom": 0, "band_gap_eV": 2.49, "magnetic_order": "antiferromagnetic"}, "run_times": {"this_property": ["HSE06 single point with band energies (24 atoms, 36 k-points, bands at 1 k-point, spin-polarised): 92 s on 16 vCPUs (AMD EPYC)."]}}